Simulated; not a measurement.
{"formula": "Sc4W2Ga3C3", "space_group": "C2/c", "property": "plasma frequency and Fermi velocity", "method": {"name": "r²SCAN", "program": "The DFT code and BoltzTraP2 26.3.1", "known_error": "In our tests on 28 metals, its plasma frequencies missed the measured ones by 13% in the median and were mostly too high, most of all in the magnets Fe and FeSn, at 1.7 and 2.6 times the measured."}, "notes": ["BoltzTraP2 interpolated the bands from 468 irreducible k-points. The sums over the Fermi surface are at 300 K, without spin–orbit coupling. The plasma frequency is Drude's, unscreened. All electrons are taken to have one mean free path λ, which isn't calculated. Correlations that make electrons heavier are left out."], "values": {"plasma_frequency_eV": 3.1, "rms_fermi_velocity_1e5_m_per_s": 3.98, "resistivity_times_mean_free_path_1e-16_ohm_m2": 21.5, "lowest_plasma_frequency_eV": 1.79, "highest_plasma_frequency_eV": 3.59, "resistivity_times_mean_free_path_along_best_axis_1e-16_ohm_m2": 16.6, "resistivity_times_mean_free_path_along_worst_axis_1e-16_ohm_m2": 50.9}, "structure": {"cell": {"a": 9.67, "b": 5.622, "c": 13.799, "beta": 104.05}, "sites": [["Sc", "8f", 0.1159, 0.072, 0.0964], ["Sc", "8f", 0.2114, 0.0905, 0.4034], ["W", "8f", 0.0623, 0.4124, 0.9255], ["Ga", "4e", 0, 0.8535, 0.25], ["Ga", "8f", 0.1351, 0.4485, 0.2477], ["C", "4c", 0.25, 0.25, 0], ["C", "8f", 0.0796, 0.261, 0.4999]], "relaxed_in": "r²SCAN", "starting_structure": "a calculated one from the Open Quantum Materials Database"}, "ground_state": {"method": "r²SCAN", "program": "dft", "energy_above_hull_meV_per_atom": 0, "magnetic_order": "none"}, "notes_on_the_results": {"notes": ["The plasma frequency is 3.59 eV at 2° from a, 3.58 along b and 1.79 at 2° from the normal to the ab plane, with a root mean square of 3.10. On their own k-mesh, these sums have 0.35 states per eV and atom at the Fermi level.", "The resistivity times λ is 16.6 × 10⁻¹⁶ Ω m² at 2° from a, 16.8 along b and 50.9 at 2° from the normal to the ab plane, with a harmonic mean of 21.5."]}, "run_times": {"this_property": ["r²SCAN single point with band energies, 5 runs (24 atoms, 144 k-points): from 23 s (bands at 70 k-points) to 72 s (bands at 320 k-points) on 16 vCPUs (AMD EPYC), summing to 4.3 min.", "BoltzTraP2, band interpolation and Boltzmann transport, 3 runs (24 atoms, 6 bands): from 2 s (70 irreducible k-points) to 3 s (468 irreducible k-points) on 4 vCPUs (AMD EPYC), summing to 7 s.", "Together these used 70 vCPU-minutes."]}}